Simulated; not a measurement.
{"material": "amorphous Si₉₂B₈ oxynitride with 92% N", "nominal_atomic_percent": {"B": 3.42, "N": 52.73, "O": 4.58, "Si": 39.27}, "how_its_cells_were_made": "The learned potential PET-MAD-S 1.6 cooled 6 melts of about 100 atoms (starting temperature 4000 to 4400 K) at 110 to 120 K/ps, with its pressure corrected to DFT's, to 45% of their starting temperature, and then to 300 K in a few ps. VASP, in r²SCAN+rVV10 without spin, then relaxed each glass's atoms and volume at 0 K. Springs kept the hot anions from pairing. So fast a quench leaves more disorder than a real glass has, and the composition may really crystallise or unmix.", "cell": "Number 2 of 6. One cell's values scatter about the glass's.", "atoms_in_the_cell": {"B": 4, "N": 52, "O": 4, "Si": 38}, "structure": {"method": "A learned potential's quench, last relaxed in r²SCAN+rVV10 by our DFT code.", "cubic_cell_side_angstrom": 10.205, "positions_angstrom": {"B": [[9.16, 8.25, 0.11], [0.61, 7.47, 8.59], [9.38, 0.28, 9.02], [5.62, 1.39, 5.78]], "N": [[5.81, 4.12, 3.94], [5.27, 1.08, 0.16], [2.93, 3.69, 4.36], [5.13, 3.97, 10.01], [9.69, 2.31, 6.32], [6.98, 6.3, 4.78], [3.8, 9.15, 8.29], [5.98, 8.5, 0.06], [7.19, 6.07, 9.58], [8.04, 4.02, 5.94], [9.25, 4.44, 8.39], [7.84, 9.03, 5.35], [3.88, 4.94, 2.15], [2.64, 10.06, 0.39], [9.67, 0.21, 3.05], [1.26, 10.14, 7.88], [0.61, 7.56, 7.13], [9.02, 2.15, 1.16], [7.24, 10.2, 1.97], [2.39, 5.02, 0.09], [3.3, 2.51, 1.55], [0.92, 3.49, 2.47], [0.34, 9.76, 5.24], [8.36, 4.86, 2.67], [4.29, 6.48, 3.99], [3.51, 4.03, 7.04], [1.81, 7.73, 9.35], [9.39, 7.63, 4.0], [9.25, 9.72, 0.07], [9.74, 4.53, 0.66], [1.76, 7.07, 4.66], [4.43, 6.47, 8.97], [8.26, 6.51, 6.87], [0.64, 6.28, 2.06], [9.85, 1.7, 8.92], [3.5, 7.48, 1.23], [5.26, 1.4, 4.33], [4.55, 1.21, 6.75], [9.58, 7.33, 9.25], [8.95, 9.81, 7.69], [3.05, 2.15, 9.12], [5.84, 5.21, 7.34], [2.38, 1.08, 3.71], [1.95, 2.21, 6.66], [8.5, 7.5, 1.21], [6.02, 8.99, 7.37], [6.99, 1.25, 6.29], [3.21, 6.65, 6.51], [3.88, 9.19, 5.23], [6.15, 6.44, 2.05], [1.61, 8.84, 2.81], [0.86, 4.83, 6.19]], "O": [[7.83, 2.27, 3.99], [6.35, 2.73, 1.87], [7.4, 2.91, 9.54], [4.21, 9.71, 2.53]], "Si": [[6.12, 2.61, 0.27], [5.2, 8.28, 8.74], [0.78, 7.39, 3.35], [9.58, 4.03, 6.75], [4.46, 9.71, 6.84], [8.79, 0.48, 1.57], [3.51, 1.34, 0.25], [6.06, 10.0, 0.91], [0.22, 9.23, 6.86], [7.1, 5.36, 6.21], [2.34, 2.68, 3.02], [5.81, 5.25, 9.09], [4.45, 6.54, 2.28], [1.15, 4.82, 1.3], [2.93, 6.65, 10.02], [7.46, 9.83, 6.82], [8.61, 6.08, 8.52], [8.21, 7.33, 5.29], [9.39, 3.47, 2.11], [1.46, 6.45, 6.18], [8.14, 2.35, 5.63], [2.3, 9.4, 9.02], [6.87, 5.41, 3.33], [4.16, 5.54, 7.3], [4.18, 4.7, 3.81], [9.08, 3.08, 9.7], [3.4, 7.49, 5.01], [1.06, 0.01, 3.73], [3.95, 0.29, 4.0], [2.89, 9.01, 1.72], [3.68, 4.01, 0.75], [2.2, 3.72, 5.94], [3.44, 2.33, 7.55], [9.12, 9.35, 4.28], [6.29, 2.52, 3.45], [9.21, 5.98, 1.63], [0.6, 1.57, 7.46], [6.91, 7.17, 0.72]]}}, "density": {"method": "The volume that VASP's r²SCAN+rVV10 gave after the learned potential's quench.", "known_error": "It was 4% from the measured density (root mean square) in 45 oxide glasses and dense films.", "g_per_cm3": 2.97}, "thermal_conductivity": {"method": "Calculated by the harmonic theory of Allen and Feldman, in r²SCAN+rVV10 without spin, by our plane-wave PAW DFT code. That relaxed the cell's atoms again at its volume, to 0.003 eV/Å, and found its force constants by perturbation theory, at 500 eV and Γ. They were interpolated to 4×4×4 wavevectors, with the long-ranged forces of the Born charges. A mode's diffusivity sums its couplings to the others by the heat flux, and we gave that sum's delta function a Gaussian's standard deviation of 2 meV, which is four spacings of the lower half of the modes. The modes have Bose–Einstein statistics, and the structure is frozen at every temperature. Anharmonicity, the long free paths of sound waves, any electrons' heat and a film's interfaces are left out.", "known_error": "It usually reads low, and it failed its check on films. For about 55 bulk oxide glasses at room temperature, it gave a median 0.8 of the measured value, and 0.65 to 1.1 for eight in ten. About a quarter of those were measured as diffusivities, which we multiplied by our own heat capacities. For 19 oxide and nitride films the median was 0.8 too, but that range was 0.5 to 1.6, and it predicted the changes between one laboratory's films no better than assuming none. In–Zn and In–Ga–Zn oxides read 0.45 to 0.75, and no oxide of Hf or Zr could be checked. Other temperatures are nearly unchecked, and the cold values can be much lower still, as Si₃N₄'s was at 100 K.", "cautions": ["Some of these results are doubtful; see the notes after them."], "at_300_k_w_per_m_k": 1.42, "along_x_y_and_z_at_300_k_w_per_m_k": [1.41, 1.54, 1.31], "by_temperature_w_per_m_k": {"100 K": 0.497, "150 K": 0.822, "200 K": 1.08, "250 K": 1.27, "300 K": 1.42, "400 K": 1.62, "500 K": 1.75, "600 K": 1.83}, "notes_on_the_results": {"cautions": ["In this cell, halving or doubling the Gaussian changes the value at 100 K by 18%."]}}, "dielectric_response": {"method": "Perturbation theory in r²SCAN+rVV10 by our DFT code, on a shifted 2×2×2 mesh, with the ions' part from the harmonic modes at Γ. One soft mode can dominate that part in a cell.", "known_error": "These weren't themselves checked against measurements. In 356 oxide cells both constants were a median 2% above those of a method in VASP, whose static constant erred by about 25% against measured oxides. That one was 1.6 to 1.8 times too high for five of nine films with much La or Zr, and only 0.4 to 0.6 of the four highest measured constants, those of Nb₂O₅, SrTa₂O₆, LaLuO₃ and a bismuth borate.", "electronic_dielectric_constant": 4.03, "static_dielectric_constant": 8.66, "mean_born_charges_e": {"B": 2.17, "N": -2.43, "O": -2.1, "Si": 3.31}}, "run_times": ["r²SCAN+rVV10 relaxation, perturbation theory with a field and Allen–Feldman sums in our DFT code (98 atoms): 292 s on 16 vCPUs (AMD EPYC)."]}